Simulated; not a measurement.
{"formula": "Cr2(PO4)I", "space_group": "P2_1/c", "property": "band gap and magnetic moments under pressure", "method": {"name": "r²SCAN+U (U = 1 eV on Cr), from cells of slightly less and more volume with the shape and atoms relaxed, at 0 K", "program": "dft", "known_error": "In our tests of r²SCAN on nine mostly stiff crystals without moments, the gap's dE/d ln V was on average 1.0 eV from the measured one and its dE/dP 7 meV per GPa, though a soft crystal's error per GPa can be many times that, and those tests say nothing of a magnet's slopes."}, "notes": ["The slopes leave out spin–orbit coupling, which can change them.", "The remaining notes are on the crystal's structure and ground state.", "In our tests on oxides, the gap in r²SCAN with a U missed measured ones by 0.5 eV on average, and was about as often too wide as too narrow.", "r²SCAN+U can choose the wrong magnetic order, or give one to a crystal that really has none."], "values": {"gap_slope_with_pressure_meV_per_GPa": -16.9, "gap_slope_with_log_volume_eV": 1.4, "least_direct_gap_slope_with_log_volume_eV": 1.29, "log_moment_slope_with_log_volume": 0.11, "hydrostatic_bulk_modulus_GPa": 83.0}, "structure": {"cell": {"a": 6.418, "b": 6.333, "c": 12.581, "beta": 104.83}, "sites": [["Cr", "4e", 0.0399, 0.1494, 0.1014], ["Cr", "4e", 0.4094, 0.5088, 0.1063], ["P", "4e", 0.0737, 0.1306, 0.3771], ["O", "4e", 0.0347, 0.1647, 0.9375], ["O", "4e", 0.055, 0.1713, 0.2587], ["O", "4e", 0.0977, 0.0332, 0.6077], ["O", "4e", 0.3001, 0.0376, 0.4362], ["I", "4e", 0.5026, 0.0289, 0.1599]], "relaxed_in": "r²SCAN+U (U = 1 eV on Cr)", "starting_structure": "a calculated one from the Materials Project"}, "ground_state": {"method": "r²SCAN+U", "program": "dft", "energy_above_hull_meV_per_atom": 24, "band_gap_eV": 1.66, "band_gap_with_spin_orbit_eV": 1.62, "magnetic_order": "antiferromagnetic"}, "notes_on_the_results": {"notes": ["With 2% less and more volume (steps of 0.02 in ln V), and the shape and atoms relaxed, in the same magnetic order, the pressure changes by +1.72 and −1.60 GPa, which is a bulk modulus of 83.0 GPa. Each 1% of volume changes a by 0.22%, b by 0.48% and c by 0.18%, and the angles too.", "The r²SCAN+U gap changes by −27 meV when squeezed and by +29 meV when stretched, so dE/d ln V is 1.40 eV and dE/dP is −16.9 meV per GPa.", "The least direct gap changes by −26 meV when squeezed and by +26 meV when stretched, so its dE/d ln V is 1.29 eV and its dE/dP is −15.5 meV per GPa.", "The integral of the spin density's size, which is 1.00 μB per atom, changes by −0.23% when squeezed and by +0.22% when stretched, so d ln m/d ln V is 0.11."]}, "run_times": {"this_property": ["r²SCAN+U relaxation in a fixed cell, 9 runs (64 atoms, 48 k-points, spin-polarised): from 3.5 min (2 steps) to 8.3 min (5 steps) on 16 vCPUs (AMD EPYC), summing to 56 min.", "r²SCAN+U single point with band energies, 3 runs (64 atoms, 48 k-points, spin-polarised): from 2.0 min (bands at 29 k-points) to 2.4 min (bands at 47 k-points) on 16 vCPUs (AMD EPYC), summing to 6.5 min.", "Together these used 17 vCPU-hours."]}}